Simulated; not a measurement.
{"formula": "C24H30N6O6S4", "space_group": "P-1", "property": "electric field gradients and quadrupole couplings", "method": {"name": "r²SCAN+rVV10", "program": "dft", "known_error": "In our tests on 74 crystals, 83 quadrupole couplings of various elements lay typically 10% from the measured ones, and within 25% four times in five, though small ones can be far off."}, "notes": ["The gradients are for atoms at rest. Vzz is the tensor's principal value of largest size. A coupling is the size of eQVzz/h, for the isotope's tabulated quadrupole moment Q (Stone, IAEA, INDC(NDS)-0833, 2021). A site's number counts its element's sites in the structure's order.", "Our tests had no ²H, and no ¹⁴N in a molecule. Where water or a CH₃, NH₃ or NH₄ group turns, a measured coupling is an average, and can be far smaller.", "The remaining notes are on the crystal's structure and ground state.", "In a crystal of molecules, the gap in r²SCAN+rVV10 was typically 35 to 45% narrower than by G₀W₀ in our tests."], "structure": {"cell": {"a": 6.058, "b": 7.22, "c": 15.892, "alpha": 96.37, "beta": 92.34, "gamma": 94.37}, "sites": [["C", "2i", 0.0026, 0.4899, 0.4544], ["C", "2i", 0.0371, 0.2532, 0.086], ["C", "2i", 0.1133, 0.4223, 0.316], ["C", "2i", 0.0921, 0.519, 0.7001], ["C", "2i", 0.1679, 0.4283, 0.4036], ["C", "2i", 0.2325, 0.0357, 0.7322], ["C", "2i", 0.2808, 0.9594, 0.6517], ["C", "2i", 0.35, 0.8895, 0.3292], ["C", "2i", 0.3944, 0.1507, 0.7813], ["C", "2i", 0.3955, 0.8129, 0.2486], ["C", "2i", 0.4675, 0.0711, 0.4699], ["C", "2i", 0.4886, -0.0032, 0.6198], ["H", "2i", 0.0313, 0.5351, 0.0838], ["H", "2i", 0.0904, 0.981, 0.091], ["H", "2i", 0.07, 0.0079, 0.7563], ["H", "2i", 0.1777, 0.5103, 0.7603], ["H", "2i", 0.1542, 0.8706, 0.6128], ["H", "2i", 0.2222, 0.3766, 0.2668], ["H", "2i", 0.1879, 0.8582, 0.3535], ["H", "2i", 0.2573, 0.9077, 0.9282], ["H", "2i", 0.276, 0.667, 0.9132], ["H", "2i", 0.2949, 0.4565, 0.0917], ["H", "2i", 0.2689, 0.7246, 0.2097], ["H", "2i", 0.3164, 0.1207, 0.0647], ["H", "2i", 0.3243, 0.39, 0.4288], ["H", "2i", 0.2919, 0.0927, 0.4762], ["H", "2i", 0.4374, 0.7951, 0.5098], ["O", "2i", 0.0954, 0.2299, 0.8895], ["O", "2i", 0.4181, 0.4504, 0.8885], ["O", "2i", 0.455, 0.1516, 0.9441], ["N", "2i", 0.1278, 0.4261, 0.0846], ["N", "2i", 0.1653, 0.1112, 0.0892], ["N", "2i", 0.182, 0.7775, 0.9128], ["S", "2i", 0.2193, 0.4557, 0.6082], ["S", "2i", 0.3369, 0.2523, 0.8835]], "relaxed_in": "r²SCAN+rVV10", "starting_structure": "a measured one from the Crystallography Open Database"}, "values": {"sites": {"C1": {"Vzz_1e21_V_per_m2": -1.93, "asymmetry": 0.48}, "C2": {"Vzz_1e21_V_per_m2": 2.85, "asymmetry": 0.01}, "C3": {"Vzz_1e21_V_per_m2": 2.13, "asymmetry": 0.07}, "C4": {"Vzz_1e21_V_per_m2": -2.33, "asymmetry": 0.31}, "C5": {"Vzz_1e21_V_per_m2": 1.8, "asymmetry": 0.23}, "C6": {"Vzz_1e21_V_per_m2": 3.05, "asymmetry": 0.18}, "C7": {"Vzz_1e21_V_per_m2": 2.75, "asymmetry": 0.12}, "C8": {"Vzz_1e21_V_per_m2": 2.76, "asymmetry": 0.14}, "C9": {"Vzz_1e21_V_per_m2": -2.07, "asymmetry": 0.23}, "C10": {"Vzz_1e21_V_per_m2": 2.99, "asymmetry": 0.16}, "C11": {"Vzz_1e21_V_per_m2": -0.69, "asymmetry": 0.79}, "C12": {"Vzz_1e21_V_per_m2": 3.15, "asymmetry": 0.24}, "H1": {"Vzz_1e21_V_per_m2": 3.24, "asymmetry": 0.2, "isotope": "2H", "quadrupole_coupling_size_MHz": 0.224, "highest_NQR_line_MHz": 0.179}, "H2": {"Vzz_1e21_V_per_m2": 3.22, "asymmetry": 0.19, "isotope": "2H", "quadrupole_coupling_size_MHz": 0.223, "highest_NQR_line_MHz": 0.178}, "H3": {"Vzz_1e21_V_per_m2": 2.86, "asymmetry": 0.05, "isotope": "2H", "quadrupole_coupling_size_MHz": 0.198, "highest_NQR_line_MHz": 0.151}, "H4": {"Vzz_1e21_V_per_m2": 2.93, "asymmetry": 0.09, "isotope": "2H", "quadrupole_coupling_size_MHz": 0.202, "highest_NQR_line_MHz": 0.156}, "H5": {"Vzz_1e21_V_per_m2": 2.83, "asymmetry": 0.06, "isotope": "2H", "quadrupole_coupling_size_MHz": 0.196, "highest_NQR_line_MHz": 0.15}, "H6": {"Vzz_1e21_V_per_m2": 2.92, "asymmetry": 0.06, "isotope": "2H", "quadrupole_coupling_size_MHz": 0.202, "highest_NQR_line_MHz": 0.155}, "H7": {"Vzz_1e21_V_per_m2": 2.84, "asymmetry": 0.07, "isotope": "2H", "quadrupole_coupling_size_MHz": 0.196, "highest_NQR_line_MHz": 0.15}, "H8": {"Vzz_1e21_V_per_m2": 3.38, "asymmetry": 0.18, "isotope": "2H", "quadrupole_coupling_size_MHz": 0.234, "highest_NQR_line_MHz": 0.186}, "H9": {"Vzz_1e21_V_per_m2": 3.21, "asymmetry": 0.22, "isotope": "2H", "quadrupole_coupling_size_MHz": 0.222, "highest_NQR_line_MHz": 0.178}, "H10": {"Vzz_1e21_V_per_m2": 3.12, "asymmetry": 0.21, "isotope": "2H", "quadrupole_coupling_size_MHz": 0.216, "highest_NQR_line_MHz": 0.173}, "H11": {"Vzz_1e21_V_per_m2": 2.85, "asymmetry": 0.07, "isotope": "2H", "quadrupole_coupling_size_MHz": 0.197, "highest_NQR_line_MHz": 0.151}, "H12": {"Vzz_1e21_V_per_m2": 3.58, "asymmetry": 0.17, "isotope": "2H", "quadrupole_coupling_size_MHz": 0.248, "highest_NQR_line_MHz": 0.196}, "H13": {"Vzz_1e21_V_per_m2": 2.95, "asymmetry": 0.07, "isotope": "2H", "quadrupole_coupling_size_MHz": 0.204, "highest_NQR_line_MHz": 0.156}, "H14": {"Vzz_1e21_V_per_m2": 2.72, "asymmetry": 0.01, "isotope": "2H", "quadrupole_coupling_size_MHz": 0.188, "highest_NQR_line_MHz": 0.142}, "H15": {"Vzz_1e21_V_per_m2": 2.69, "asymmetry": 0.01, "isotope": "2H", "quadrupole_coupling_size_MHz": 0.186, "highest_NQR_line_MHz": 0.14}, "O1": {"Vzz_1e21_V_per_m2": 12.4, "asymmetry": 0.1, "isotope": "17O", "quadrupole_coupling_size_MHz": 7.68, "highest_NQR_line_MHz": 2.3}, "O2": {"Vzz_1e21_V_per_m2": 12.6, "asymmetry": 0.08, "isotope": "17O", "quadrupole_coupling_size_MHz": 7.79, "highest_NQR_line_MHz": 2.33}, "O3": {"Vzz_1e21_V_per_m2": 12.0, "asymmetry": 0.05, "isotope": "17O", "quadrupole_coupling_size_MHz": 7.45, "highest_NQR_line_MHz": 2.23}, "N1": {"Vzz_1e21_V_per_m2": -7.69, "asymmetry": 0.42, "Vzz_axis": "at 87° to the line to its nearest atom, an H", "isotope": "14N", "quadrupole_coupling_size_MHz": 3.8, "highest_NQR_line_MHz": 3.24}, "N2": {"Vzz_1e21_V_per_m2": -8.12, "asymmetry": 0.37, "Vzz_axis": "at 81° to the line to its nearest atom, an H", "isotope": "14N", "quadrupole_coupling_size_MHz": 4.01, "highest_NQR_line_MHz": 3.38}, "N3": {"Vzz_1e21_V_per_m2": -7.92, "asymmetry": 0.38, "Vzz_axis": "along c", "isotope": "14N", "quadrupole_coupling_size_MHz": 3.91, "highest_NQR_line_MHz": 3.3}, "S1": {"Vzz_1e21_V_per_m2": 16.6, "asymmetry": 0.54, "isotope": "33S", "quadrupole_coupling_size_MHz": 27.8, "highest_NQR_line_MHz": 14.6}, "S2": {"Vzz_1e21_V_per_m2": -1.76, "asymmetry": 0.44, "isotope": "33S", "quadrupole_coupling_size_MHz": 2.95, "highest_NQR_line_MHz": 1.52}}}, "ground_state": {"method": "r²SCAN+rVV10", "program": "dft", "energy_above_hull_meV_per_atom": 154, "magnetic_order": "none"}, "notes_on_the_results": {"notes": ["By Löwdin's projections, N1's p orbital along the axis of Vzz holds 1.67 electrons, and the two across it 1.29 each on average; N2's p orbital along the axis of Vzz holds 1.69 electrons, and the two across it 1.28 each on average; N3's p orbital along the axis of Vzz holds 1.67 electrons, and the two across it 1.29 each on average. These counts move charge from anions to cations, so they compare only between sites with like neighbours, and to about 0.03 electron. In our tests such counts followed large changes of a gradient, but not always those of about 10%."]}, "run_times": {"this_property": ["r²SCAN+rVV10 single point with electric field gradients (70 atoms, 60 k-points): 19 s on 16 vCPUs (AMD EPYC).", "r²SCAN+rVV10 single point (70 atoms, 60 k-points): 34 s on 16 vCPUs (AMD EPYC).", "Together these used 14 vCPU-minutes."]}}